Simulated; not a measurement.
{"formula": "MnPdPtIn", "space_group": "I-4m2", "property": "electric field gradients and quadrupole couplings", "method": {"name": "r²SCAN", "program": "our DFT code", "known_error": "These runs use our DFT code's usual PAW data, as the ground state did."}, "notes": ["The gradients are for atoms at rest. Vzz is the tensor's principal value of largest size. A coupling is the size of eQVzz/h, for the isotope's tabulated quadrupole moment Q (Stone, IAEA, INDC(NDS)-0833, 2021).", "Spin–orbit coupling is left out, which can move the gradients at and beside Pt and In. In our tests it moved some heavy elements' by next to nothing, and Bi's in Bi₂Se₃ by over half.", "We haven't compared a gradient at Pt with measurement, so the known error doesn't cover it.", "The gradients are those of the magnetic state, whose order, uneven filling of the orbitals or slight distortion can give a site a gradient or an asymmetry that the structure's symmetry forbids. Where it makes a site's atoms differ, the largest is given. An NQR line leaves out the hyperfine field of that order, which would split it.", "The remaining notes are on the crystal's structure and ground state.", "r²SCAN can give a metal moments that are too large, or that the real one lacks, and can choose the wrong order."], "caution": "Some of these results are doubtful; see the notes after them.", "structure": {"cell": {"a": 4.66, "c": 5.991}, "sites": [["Mn", "2a", 0, 0, 0], ["Pd", "2c", 0, 0.5, 0.25], ["Pt", "2d", 0, 0.5, 0.75], ["In", "2b", 0, 0, 0.5]], "relaxed_in": "r²SCAN", "starting_structure": "a calculated one from the Alexandria database"}, "values": {"sites": {"Mn": {"Vzz_1e21_V_per_m2": 0.32, "asymmetry": 0.0, "isotope": "55Mn", "quadrupole_coupling_size_MHz": 2.57, "highest_NQR_line_MHz": 0.771}, "Pd": {"Vzz_1e21_V_per_m2": -1.97, "asymmetry": 0.31, "isotope": "105Pd", "quadrupole_coupling_size_MHz": 31.5, "highest_NQR_line_MHz": 9.28}, "Pt": {"Vzz_1e21_V_per_m2": -3.41, "asymmetry": 0.76, "Vzz_axis": "along c (towards a neighbouring Pd)"}, "In": {"Vzz_1e21_V_per_m2": 0.47, "asymmetry": 0.0, "isotope": "115In", "quadrupole_coupling_size_MHz": 8.72, "highest_NQR_line_MHz": 1.45}}}, "ground_state": {"method": "r²SCAN", "program": "our DFT code", "energy_above_hull_meV_per_atom": 59, "magnetic_order": "antiferromagnetic"}, "notes_on_the_results": {"notes": ["By Löwdin's projections in our DFT code, Pt's d orbitals hold 9.16 electrons, and dxy + dx²−y² − (dxz + dyz)/2 − dz² is +0.04, with z along the axis of Vzz. These counts move charge from anions to cations, so they compare only between sites with like neighbours, and to about 0.03 electron. A positive imbalance makes Vzz more positive, but uneven p orbitals, which aren't counted, often outweigh it.", "The gradient at Pd and Pt is what is left of large parts that cancel. In our repeats of gradients over 0.3 × 10²¹ V/m² that passed our other checks, our DFT code's and VASP's sizes differed by over a quarter at 3 of 36 sites of Pd.", "At Mn, Pd and In, a coarser mesh of k-points may change the gradient by up to a quarter, or by 0.04 × 10²¹ V/m² where it is small.", "The remaining notes are on the crystal's structure and ground state.", "The crystal's relaxation began in space group F-43m with 4 atoms in the primitive cell, and didn't keep that symmetry.", "A non-collinear magnetic order, of which none was calculated, is likely to be lower."]}, "run_times": {"this_property": ["Our DFT code, r²SCAN single point with electric field gradients (16 atoms, 800 k-points, spin-polarised): 4.2 min on 16 vCPUs (Intel Xeon).", "Our DFT code, r²SCAN single point with electric field gradients on a coarser k-mesh as a check (16 atoms, 432 k-points, spin-polarised): 3.7 min on 4 vCPUs (Intel Xeon).", "Our DFT code, r²SCAN single point (16 atoms, 864 k-points, spin-polarised): 74 s on 16 vCPUs (AMD EPYC).", "Together these used 1.7 vCPU-hours."]}}